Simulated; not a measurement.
{"formula": "CaNiGe", "space_group": "P4/nmm", "property": "phonon-limited electrical resistivity", "method": {"name": "Harmonic phonons and their coupling to the electrons by linear response in r²SCAN, without spin–orbit coupling, and then the Boltzmann equation, whose result our own script scales to the converged plasma energy", "program": "dft", "known_error": "In our tests it gave 0.35 to 1.6 times the measured resistivities of 37 compounds, and typically 0.85 times."}, "notes": ["The mesh of phonons stands for a supercell 12 Å wide. The electrons' smearing of 0.4 eV, with which the phonons were calculated, can hide a weak charge-density wave. For the sums over the Fermi surface, the phonons and their coupling were interpolated onto a much denser mesh.", "The resistivity that is given without an axis is the inverse of the conductivity's mean over directions, the mean free path is a mean too, and the plasma energy a root mean square.", "The mean free path isn't scaled to the converged plasma energy, and its convergence with the mesh for the Fermi surface wasn't checked. With an eighth of the points on the mesh for the Fermi surface, the resistivity comes out within 1%, and the wire's differs by under 1%. The full mesh's density of states is within 3% of the converged one. The phonons' own mesh wasn't refined. At q = (0.5, 0, 0), q = (0.5, 0, 0.5), q = (0.5, 0.5, 0) and q = (0.5, 0.5, 0.5) in the reciprocal axes of the cell that is given, where a distortion would double the primitive cell, the phonons are merely interpolated, so an instability there could be missed.", "Spin fluctuations are left out, and if they are strong here they would add to the resistivity.", "In our tests on 20 superconductors, λ in r²SCAN was typically 1.5 times the value inferred from experiment.", "The remaining notes are on the crystal's structure and ground state.", "A real form can lie above another if it is made at high pressure or temperature. DFT can also misrank two forms, as r²SCAN puts rutile above anatase, and hcp Co above bcc."], "structure": {"origin_choice": 2, "cell": {"a": 4.16, "c": 6.609}, "sites": [["Ca", "2c", 0.25, 0.25, 0.3203], ["Ni", "2a", 0.75, 0.25, 0], ["Ge", "2c", 0.25, 0.25, 0.816]], "relaxed_in": "r²SCAN", "starting_structure": "a calculated one from the Materials Project"}, "values": {"resistivity_300K_microohm_cm": 35, "resistivity_by_axis_300K_microohm_cm": {"a": 28, "c": 68}, "resistivity_rise_300K_percent_per_K": 0.35, "resistivity_77K_microohm_cm": 6.4, "resistivity_of_8nm_wire_along_best_of_three_axes_300K_microohm_cm": 37, "current_weighted_mean_free_path_300K_nm": 4.2, "drude_lifetime_300K_fs": 7.9, "electronic_thermal_conductivity_by_wiedemann_franz_300K_W_per_m_K": 21, "plasma_energy_eV": 4.2, "plasma_energy_by_axis_eV": {"a": 4.8, "c": 2.8}, "root_mean_square_fermi_speed_1e6_m_per_s": 0.43, "states_of_both_spins_at_fermi_level_per_eV_per_atom": 0.72, "electron_phonon_coupling_lambda": 0.51, "transport_electron_phonon_coupling": 0.56, "phonon_energy_below_which_half_of_the_transport_coupling_lies_meV": 11, "phonon_energy_below_which_half_of_the_resistivity_at_77K_lies_meV": 10}, "ground_state": {"method": "r²SCAN", "program": "dft", "energy_above_hull_meV_per_atom": 22, "magnetic_order": "none"}, "notes_on_the_results": {"notes": ["In μΩ cm, the resistivity is 1207 times the transport coupling, λ_tr, over the square of the plasma energy in eV, times 0.97 for how fully 300 K excites the phonons, and times 0.94 for the rest: the current favours the states that scatter least, and the bands change within kT of the Fermi level. The rise with temperature and the value at 77 K are by Ziman's formula, which at 77 K lay 10 to 80% above the full Boltzmann equation in our tests.", "The wire is a square one along a, the best of three directions at right angles, whose walls scatter every electron diffusely. Wires in other directions may differ: in our two tests on cubic metals, they gave up to 7% more in NiAl, and about twice as much in ReO₃.", "The remaining notes are on the crystal's structure and ground state.", "The crystal lies 22 meV per atom above another structure of this formula, one from Alexandria in space group P2_1/c."]}, "run_times": {"this_property": ["r²SCAN single point, 2 runs (6 atoms): 7 s (72 k-points) and 13 s (720 k-points) on 4 vCPUs (Intel Xeon).", "r²SCAN relaxation (6 atoms, 384 k-points, 2 steps): 14 s on 4 vCPUs (Intel Xeon).", "r²SCAN DFPT electron–phonon coupling with its ground state, Boltzmann resistivity and Eliashberg equations (6 atoms, 486 k-points, 18-point q-mesh, 9,216-point fine k- and q-mesh): 12 min on 60 vCPUs (Intel Xeon).", "Together these used 12 vCPU-hours."]}}